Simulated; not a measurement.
{"material": "amorphous Mg₀.₆Be₀.₄O₁ on GaN", "family": "amorphous insulators on GaN and silicon carbide", "design": {"channel": "GaN", "host": "Mg", "guest": "Be", "share": 0.4, "nitrogen": 0}, "what": "one periodic stack of amorphous Mg₀.₆Be₀.₄O₁ and GaN(0001), with two interfaces", "formula": "Be29Ga120Mg44H18N120O82", "method": "Quenched from the melt with the learned potential PET-MAD, and partly relaxed in r²SCAN with the channel's inner planes held. The barriers use this stack's line-up, HSE06 edges for the channel, and dielectric-dependent PBE0 edges for the vibrating glass. The channel is two mirrored halves, whose backs are capped with hydrogen and face each other across a gap.", "check_against_measurements": {"summary": "Barriers for holes were compared with 18 photoemission values from three groups, mostly of simple oxides on GaN. A change of insulator within one group's values was 0.63 eV off, against 1.03 eV for predicting no change, but among the metal oxides alone it was hardly better than predicting no change. Barriers for electrons failed the same check (1.6 eV off, no better than no change), and oxynitrides, the interface's own dipole and the other properties are unchecked.", "properties": {"barrier for holes": {"bar": "missed, with an error in a change of 0.63 eV, where 0.5 was allowed and predicting no change gives 1.03", "least_change_taken_as_resolved": "0.65 eV"}}, "failed": {"barrier for electrons": "an error in a change of 1.63 eV, against a bar of 0.50 and 1.60 for predicting no change"}}, "known_limit": "Against 12 measured cases on GaN and SiC, ten of this method's conduction edges were within about 0.8 eV, as often high as low. MgO's was about 3 eV too low, and that of an oxide of Al and Ti 1.5 eV too high. So a change in the barrier for electrons between insulators was no better than predicting none.", "caveats": ["By our own rule, a cell is partly crystallised if its cations' strongest Bragg peak is over half a perfect crystal's. Glassy ones have 0.15 to 0.4 of it, and some lie between.", "The hybrid's gaps of these glasses can miss those of real films by about 2 eV either way. Silica's is 9.9 eV against a measured 8.9 (Afanas'ev and Stesmans, 2000), and MgO's barriers on GaN are 2.3 eV for holes and 0.1 for electrons, against a measured 1.2 and 2.8 (Supardan and colleagues, 2019)."], "why_null": "On GaN, this method put the conduction edge about 3 eV too low for MgO, and 1.5 eV too high for an oxide of Al and Ti, so it gives no barrier for electrons for insulators like those.", "against_photoemission": "This very pair wasn't compared. In the check's MgO on GaN, the insulator's conduction edge over the channel's valence edge is 2.91 eV below one group's measured value, and the barrier for holes is 1.12 eV above one group's measured value. This design may miss by another amount.", "quench_ps": 14.4, "partly_crystallised": false, "strongest_bragg_peak_of_the_cations": 0.281, "barriers_ev": {"electrons": null, "holes": 2.045}, "r2scan_gap_at_one_k_point_ev": 2.14, "largest_force_left_ev_angstrom": 0.077, "structure_from_learned_potential": {"lattice_angstrom": [[9.567, 5.524, 0.0], [-9.567, 5.524, 0.0], [0.0, 0.0, 45.452]], "sites_fractional": [["Ga", 0.0011, 0.5014, 0.6162], ["Ga", 0.1673, 0.8327, 0.6195], ["Ga", 0.0015, 0.0009, 0.6151], ["Ga", 0.1696, 0.3379, 0.6178], ["Ga", 0.3348, 0.6657, 0.6158], ["Ga", 0.3344, 0.1677, 0.6164], ["Ga", 0.5022, 0.5005, 0.618], ["Ga", 0.6744, 0.8342, 0.6155], ["Ga", 0.501, 0.0006, 0.6137], ["Ga", 0.6731, 0.3381, 0.6181], ["Ga", 0.8359, 0.6648, 0.6189], ["Ga", 0.836, 0.1675, 0.6164], ["N", 0.1691, 0.6692, 0.6033], ["N", 0.3306, 0.9986, 0.6028], ["N", 0.1687, 0.1706, 0.6033], ["N", 0.3361, 0.4998, 0.6028], ["N", 0.5041, 0.8322, 0.6028], ["N", 0.5035, 0.3342, 0.6037], ["N", 0.6702, 0.6653, 0.6035], ["N", 0.836, 0.0027, 0.6018], ["N", 0.6703, 0.1701, 0.6027], ["N", 0.8346, 0.5009, 0.6023], ["N", 0.0018, 0.8322, 0.6038], ["N", 0.0028, 0.3345, 0.6032], ["Ga", 0.1668, 0.6676, 0.5603], ["Ga", 0.3317, 0.9993, 0.56], ["Ga", 0.1672, 0.1677, 0.5601], ["Ga", 0.3338, 0.4996, 0.5601], ["Ga", 0.5006, 0.8326, 0.5597], ["Ga", 0.501, 0.3337, 0.5605], ["Ga", 0.6674, 0.6659, 0.5604], ["Ga", 0.8335, 0.0005, 0.5594], ["Ga", 0.6678, 0.1683, 0.5599], ["Ga", 0.833, 0.5001, 0.56], ["Ga", 0.0002, 0.8321, 0.5606], ["Ga", 0.0006, 0.3336, 0.5601], ["N", 0.0, 0.5, 0.5461], ["N", 0.1667, 0.8333, 0.5461], ["N", 0.0, 0.0, 0.5461], ["N", 0.1667, 0.3333, 0.5461], ["N", 0.3333, 0.6667, 0.5461], ["N", 0.3333, 0.1667, 0.5461], ["N", 0.5, 0.5, 0.5461], ["N", 0.6667, 0.8333, 0.5461], ["N", 0.5, 0.0, 0.5461], ["N", 0.6667, 0.3333, 0.5461], ["N", 0.8333, 0.6667, 0.5461], ["N", 0.8333, 0.1667, 0.5461], ["Ga", 0.0, 0.5, 0.503], ["Ga", 0.1667, 0.8333, 0.503], ["Ga", 0.0, 0.0, 0.503], ["Ga", 0.1667, 0.3333, 0.503], ["Ga", 0.3333, 0.6667, 0.503], ["Ga", 0.3333, 0.1667, 0.503], ["Ga", 0.5, 0.5, 0.503], ["Ga", 0.6667, 0.8333, 0.503], ["Ga", 0.5, 0.0, 0.503], ["Ga", 0.6667, 0.3333, 0.503], ["Ga", 0.8333, 0.6667, 0.503], ["Ga", 0.8333, 0.1667, 0.503], ["N", 0.1667, 0.6667, 0.4889], ["N", 0.3333, 1.0, 0.4889], ["N", 0.1667, 0.1667, 0.4889], ["N", 0.3333, 0.5, 0.4889], ["N", 0.5, 0.8333, 0.4889], ["N", 0.5, 0.3333, 0.4889], ["N", 0.6667, 0.6667, 0.4889], ["N", 0.8333, 1.0, 0.4889], ["N", 0.6667, 0.1667, 0.4889], ["N", 0.8333, 0.5, 0.4889], ["N", 0.0, 0.8333, 0.4889], ["N", 1.0, 0.3333, 0.4889], ["Ga", 0.1667, 0.6667, 0.4459], ["Ga", 0.3333, 1.0, 0.4459], ["Ga", 0.1667, 0.1667, 0.4459], ["Ga", 0.3333, 0.5, 0.4459], ["Ga", 0.5, 0.8333, 0.4459], ["Ga", 0.5, 0.3333, 0.4459], ["Ga", 0.6667, 0.6667, 0.4459], ["Ga", 0.8333, 1.0, 0.4459], ["Ga", 0.6667, 0.1667, 0.4459], ["Ga", 0.8333, 0.5, 0.4459], ["Ga", 0.0, 0.8333, 0.4459], ["Ga", 1.0, 0.3333, 0.4459], ["N", 0.0, 0.5, 0.4318], ["N", 0.1667, 0.8333, 0.4318], ["N", 0.0, 0.0, 0.4318], ["N", 0.1667, 0.3333, 0.4318], ["N", 0.3333, 0.6667, 0.4318], ["N", 0.3333, 0.1667, 0.4318], ["N", 0.5, 0.5, 0.4318], ["N", 0.6667, 0.8333, 0.4318], ["N", 0.5, 0.0, 0.4318], ["N", 0.6667, 0.3333, 0.4318], ["N", 0.8333, 0.6667, 0.4318], ["N", 0.8333, 0.1667, 0.4318], ["Ga", 0.0, 0.5, 0.3887], ["Ga", 0.1667, 0.8333, 0.3887], ["Ga", 0.0, 0.0, 0.3887], ["Ga", 0.1667, 0.3333, 0.3887], ["Ga", 0.3333, 0.6667, 0.3887], ["Ga", 0.3333, 0.1667, 0.3887], ["Ga", 0.5, 0.5, 0.3887], ["Ga", 0.6667, 0.8333, 0.3887], ["Ga", 0.5, 0.0, 0.3887], ["Ga", 0.6667, 0.3333, 0.3887], ["Ga", 0.8333, 0.6667, 0.3887], ["Ga", 0.8333, 0.1667, 0.3887], ["N", 0.1667, 0.6667, 0.3747], ["N", 0.3333, 1.0, 0.3747], ["N", 0.1667, 0.1667, 0.3747], ["N", 0.3333, 0.5, 0.3747], ["N", 0.5, 0.8333, 0.3747], ["N", 0.5, 0.3333, 0.3747], ["N", 0.6667, 0.6667, 0.3747], ["N", 0.8333, 1.0, 0.3747], ["N", 0.6667, 0.1667, 0.3747], ["N", 0.8333, 0.5, 0.3747], ["N", 0.0, 0.8333, 0.3747], ["N", 1.0, 0.3333, 0.3747], ["H", 0.3333, 1.0, 0.3522], ["H", 0.1667, 0.1667, 0.3522], ["H", 0.3333, 0.5, 0.3522], ["H", 0.5, 0.8333, 0.3522], ["H", 0.6667, 0.6667, 0.3522], ["H", 0.6667, 0.1667, 0.3522], ["H", 0.8333, 0.5, 0.3522], ["H", 0.0, 0.8333, 0.3522], ["H", 1.0, 0.3333, 0.3522], ["Ga", 0.0045, 0.5008, 0.0018], ["Ga", 0.1684, 0.8321, 0.0004], ["Ga", 0.0035, 0.9977, 0.0001], ["Ga", 0.1695, 0.333, 0.9989], ["Ga", 0.3325, 0.6642, 0.0013], ["Ga", 0.3357, 0.1653, 0.0009], ["Ga", 0.5015, 0.4985, 0.9988], ["Ga", 0.6694, 0.8329, 0.0001], ["Ga", 0.5003, 0.9981, 0.001], ["Ga", 0.6688, 0.3319, 0.9999], ["Ga", 0.8342, 0.6659, 0.9997], ["Ga", 0.8344, 0.1655, 0.9998], ["N", 0.169, 0.6682, 0.0152], ["N", 0.3349, 0.9987, 0.015], ["N", 0.1692, 0.1668, 0.0138], ["N", 0.3349, 0.4983, 0.014], ["N", 0.5008, 0.8316, 0.014], ["N", 0.502, 0.3328, 0.0139], ["N", 0.6671, 0.6649, 0.0139], ["N", 0.8365, 0.9995, 0.014], ["N", 0.6671, 0.1644, 0.0141], ["N", 0.835, 0.4989, 0.0141], ["N", 0.0013, 0.8309, 0.0144], ["N", 0.0024, 0.3316, 0.014], ["Ga", 0.1671, 0.6674, 0.0577], ["Ga", 0.3334, 0.9998, 0.0576], ["Ga", 0.167, 0.1669, 0.0569], ["Ga", 0.3336, 0.4993, 0.0569], ["Ga", 0.5004, 0.8332, 0.0572], ["Ga", 0.5004, 0.3336, 0.0569], ["Ga", 0.6666, 0.6662, 0.0568], ["Ga", 0.8338, 0.0, 0.057], ["Ga", 0.667, 0.1666, 0.0571], ["Ga", 0.8334, 0.5, 0.0571], ["Ga", 0.0002, 0.8329, 0.0571], ["Ga", 0.0005, 0.3327, 0.057], ["N", 0.0, 0.5, 0.0712], ["N", 0.1667, 0.8333, 0.0712], ["N", 0.0, 0.0, 0.0712], ["N", 0.1667, 0.3333, 0.0712], ["N", 0.3333, 0.6667, 0.0712], ["N", 0.3333, 0.1667, 0.0712], ["N", 0.5, 0.5, 0.0712], ["N", 0.6667, 0.8333, 0.0712], ["N", 0.5, 0.0, 0.0712], ["N", 0.6667, 0.3333, 0.0712], ["N", 0.8333, 0.6667, 0.0712], ["N", 0.8333, 0.1667, 0.0712], ["Ga", 0.0, 0.5, 0.1143], ["Ga", 0.1667, 0.8333, 0.1143], ["Ga", 0.0, 0.0, 0.1143], ["Ga", 0.1667, 0.3333, 0.1143], ["Ga", 0.3333, 0.6667, 0.1143], ["Ga", 0.3333, 0.1667, 0.1143], ["Ga", 0.5, 0.5, 0.1143], ["Ga", 0.6667, 0.8333, 0.1143], ["Ga", 0.5, 0.0, 0.1143], ["Ga", 0.6667, 0.3333, 0.1143], ["Ga", 0.8333, 0.6667, 0.1143], ["Ga", 0.8333, 0.1667, 0.1143], ["N", 0.1667, 0.6667, 0.1284], ["N", 0.3333, 1.0, 0.1284], ["N", 0.1667, 0.1667, 0.1284], ["N", 0.3333, 0.5, 0.1284], ["N", 0.5, 0.8333, 0.1284], ["N", 0.5, 0.3333, 0.1284], ["N", 0.6667, 0.6667, 0.1284], ["N", 0.8333, 1.0, 0.1284], ["N", 0.6667, 0.1667, 0.1284], ["N", 0.8333, 0.5, 0.1284], ["N", 0.0, 0.8333, 0.1284], ["N", 1.0, 0.3333, 0.1284], ["Ga", 0.1667, 0.6667, 0.1714], ["Ga", 0.3333, 1.0, 0.1714], ["Ga", 0.1667, 0.1667, 0.1714], ["Ga", 0.3333, 0.5, 0.1714], ["Ga", 0.5, 0.8333, 0.1714], ["Ga", 0.5, 0.3333, 0.1714], ["Ga", 0.6667, 0.6667, 0.1714], ["Ga", 0.8333, 1.0, 0.1714], ["Ga", 0.6667, 0.1667, 0.1714], ["Ga", 0.8333, 0.5, 0.1714], ["Ga", 0.0, 0.8333, 0.1714], ["Ga", 1.0, 0.3333, 0.1714], ["N", 0.0, 0.5, 0.1855], ["N", 0.1667, 0.8333, 0.1855], ["N", 0.0, 0.0, 0.1855], ["N", 0.1667, 0.3333, 0.1855], ["N", 0.3333, 0.6667, 0.1855], ["N", 0.3333, 0.1667, 0.1855], ["N", 0.5, 0.5, 0.1855], ["N", 0.6667, 0.8333, 0.1855], ["N", 0.5, 0.0, 0.1855], ["N", 0.6667, 0.3333, 0.1855], ["N", 0.8333, 0.6667, 0.1855], ["N", 0.8333, 0.1667, 0.1855], ["Ga", 0.0, 0.5, 0.2286], ["Ga", 0.1667, 0.8333, 0.2286], ["Ga", 0.0, 0.0, 0.2286], ["Ga", 0.1667, 0.3333, 0.2286], ["Ga", 0.3333, 0.6667, 0.2286], ["Ga", 0.3333, 0.1667, 0.2286], ["Ga", 0.5, 0.5, 0.2286], ["Ga", 0.6667, 0.8333, 0.2286], ["Ga", 0.5, 0.0, 0.2286], ["Ga", 0.6667, 0.3333, 0.2286], ["Ga", 0.8333, 0.6667, 0.2286], ["Ga", 0.8333, 0.1667, 0.2286], ["N", 0.1667, 0.6667, 0.2426], ["N", 0.3333, 1.0, 0.2426], ["N", 0.1667, 0.1667, 0.2426], ["N", 0.3333, 0.5, 0.2426], ["N", 0.5, 0.8333, 0.2426], ["N", 0.5, 0.3333, 0.2426], ["N", 0.6667, 0.6667, 0.2426], ["N", 0.8333, 1.0, 0.2426], ["N", 0.6667, 0.1667, 0.2426], ["N", 0.8333, 0.5, 0.2426], ["N", 0.0, 0.8333, 0.2426], ["N", 1.0, 0.3333, 0.2426], ["H", 0.3333, 1.0, 0.2651], ["H", 0.1667, 0.1667, 0.2651], ["H", 0.3333, 0.5, 0.2651], ["H", 0.5, 0.8333, 0.2651], ["H", 0.6667, 0.6667, 0.2651], ["H", 0.6667, 0.1667, 0.2651], ["H", 0.8333, 0.5, 0.2651], ["H", 0.0, 0.8333, 0.2651], ["H", 1.0, 0.3333, 0.2651], ["Mg", 0.3423, 0.497, 0.9362], ["Be", 0.9753, 0.5733, 0.8493], ["O", 0.5374, 0.8552, 0.6993], ["O", 0.7547, 0.5363, 0.7242], ["O", 0.8389, 0.6665, 0.9591], ["O", 0.2907, 0.319, 0.7537], ["O", 0.6649, 0.682, 0.8199], ["Mg", 0.6784, 0.8776, 0.8897], ["Be", 0.6135, 0.4273, 0.7402], ["O", 0.324, 0.5314, 0.7039], ["Mg", 0.6898, 0.0598, 0.8341], ["Be", 0.4185, 0.8493, 0.8536], ["O", 0.1796, 0.3579, 0.6595], ["O", 0.3377, 0.2922, 0.9095], ["Be", 0.9582, 0.6129, 0.6706], ["O", 0.4651, 0.7309, 0.761], ["Mg", 0.6646, 0.6626, 0.9368], ["Be", 0.3441, 0.2268, 0.7691], ["O", 0.4976, 0.678, 0.9144], ["O", 0.9255, 0.2822, 0.7123], ["O", 0.9056, 0.4567, 0.7546], ["O", 0.9875, 0.5022, 0.6561], ["Be", 0.2457, 0.1624, 0.8887], ["O", 0.8759, 0.9777, 0.7033], ["Mg", 0.3561, 0.8347, 0.6758], ["O", 0.3218, 0.122, 0.744], ["Be", 0.8941, 0.5461, 0.728], ["Be", 0.7145, 0.6486, 0.7368], ["O", 0.3805, 0.196, 0.799], ["Mg", 0.6949, 0.8621, 0.7253], ["O", 0.1436, 0.7263, 0.7702], ["O", 0.3203, 0.658, 0.9602], ["O", 0.5575, 0.2118, 0.9026], ["Be", 0.9329, 0.9018, 0.7713], ["Be", 0.2121, 0.5993, 0.877], ["O", 0.3338, 0.1662, 0.6575], ["Mg", 0.2921, 0.6532, 0.7335], ["O", 0.4923, 0.3564, 0.7111], ["O", 0.025, 0.5126, 0.9613], ["Mg", 0.1504, 0.8406, 0.8807], ["Mg", 0.4598, 0.6537, 0.8308], ["Be", 0.439, 0.666, 0.8838], ["O", 0.9427, 0.8286, 0.8576], ["O", 0.7031, 0.8479, 0.6565], ["O", 0.8359, 0.1632, 0.6578], ["Mg", 0.2316, 0.41, 0.7821], ["Be", 0.5894, 0.1079, 0.8821], ["O", 0.8193, 0.5177, 0.8564], ["Mg", 0.0096, 0.187, 0.6823], ["O", 0.3764, 0.4734, 0.8114], ["O", 0.5818, 0.53, 0.7608], ["O", 0.6559, 0.0331, 0.9061], ["Mg", 0.5176, 0.6823, 0.6793], ["O", 0.4769, 0.9914, 0.959], ["O", 0.7954, 0.7943, 0.7552], ["Mg", 0.0016, 0.3215, 0.9387], ["Be", 0.7463, 0.3628, 0.7741], ["O", 0.6738, 0.3311, 0.9592], ["O", 0.886, 0.3791, 0.9125], ["O", 0.9769, 0.9008, 0.8036], ["Mg", 0.8525, 0.1755, 0.8871], ["Mg", 0.4923, 0.8225, 0.9424], ["O", 0.0191, 0.6857, 0.8252], ["O", 0.7043, 0.1997, 0.7953], ["O", 0.1669, 0.545, 0.9141], ["Be", 0.4326, 0.8215, 0.7832], ["O", 0.271, 0.8062, 0.7148], ["O", 0.9278, 0.2163, 0.7637], ["O", 0.7311, 0.4544, 0.798], ["O", 0.2057, 0.9433, 0.8329], ["Mg", 0.8466, 0.9998, 0.9422], ["Mg", 0.5113, 0.1356, 0.7811], ["O", 0.3401, 0.1441, 0.9597], ["Mg", 0.2122, 0.7833, 0.8114], ["O", 0.4179, 0.9442, 0.7696], ["O", 0.1734, 0.8356, 0.6613], ["Mg", 0.1676, 0.1597, 0.9387], ["Be", 0.3336, 0.9971, 0.9563], ["Be", 0.1718, 0.5988, 0.9458], ["O", 0.5, 0.4904, 0.9581], ["Mg", 0.5068, 0.9596, 0.7303], ["O", 0.0558, 0.518, 0.8656], ["Mg", 0.8144, 0.8887, 0.8281], ["O", 0.6702, 0.5038, 0.9072], ["O", 0.088, 0.8988, 0.7144], ["Be", 0.2556, 0.5118, 0.6733], ["Mg", 0.8333, 0.67, 0.8866], ["Mg", 0.1635, 0.0906, 0.8164], ["O", 0.0092, 0.9934, 0.9595], ["O", 0.6263, 0.6627, 0.7109], ["O", 0.734, 0.9722, 0.8001], ["Mg", 0.6558, 0.1572, 0.939], ["Mg", 0.5046, 0.1683, 0.6709], ["Be", 0.1206, 0.7806, 0.7028], ["Mg", 0.4403, 0.4954, 0.731], ["O", 0.6664, 0.8377, 0.9596], ["O", 0.6777, 0.3371, 0.6597], ["Mg", 0.2472, 0.3629, 0.8431], ["Mg", 0.2357, 0.9074, 0.7475], ["O", 0.1907, 0.859, 0.9596], ["O", 0.8127, 0.8293, 0.9099], ["Mg", 0.1623, 0.0081, 0.6763], ["Be", 0.9866, 0.3656, 0.7453], ["Mg", 0.337, 0.3259, 0.6795], ["Be", 0.8448, 0.1565, 0.7339], ["O", 0.1406, 0.4888, 0.7569], ["Mg", 0.6602, 0.996, 0.6713], ["O", 0.5411, 0.328, 0.8448], ["Be", 0.0635, 0.5727, 0.7654], ["O", 0.1526, 0.0111, 0.9018], ["O", 0.7041, 0.037, 0.7438], ["O", 0.3351, 0.658, 0.6567], ["O", 0.8436, 0.6469, 0.6593], ["O", 0.999, 0.6751, 0.9071], ["O", 0.6025, 0.2927, 0.7535], ["O", 0.3865, 0.7783, 0.8158], ["O", 0.1123, 0.2289, 0.8033], ["O", 0.0349, 0.0476, 0.755], ["O", 0.2446, 0.1914, 0.8556], ["O", 0.8236, 0.0125, 0.8607], ["Be", 0.0215, 0.1603, 0.7759], ["Mg", 0.5025, 0.3185, 0.9397], ["Mg", 0.8486, 0.3323, 0.6762], ["Mg", 0.9668, 0.9859, 0.8855], ["O", 0.9865, 0.1515, 0.9119], ["O", 0.0012, 0.6239, 0.704], ["Mg", 0.7151, 0.3346, 0.8308], ["Mg", 0.7395, 0.3725, 0.8878], ["O", 0.1553, 0.1606, 0.7034], ["Mg", 0.5035, 0.3686, 0.8835], ["O", 0.5012, 0.0013, 0.6538], ["Mg", 0.5328, 0.4294, 0.8065], ["Be", 0.0153, 0.9939, 0.7202], ["Mg", 0.0124, 0.8262, 0.9398], ["Be", 0.4804, 0.2119, 0.7267], ["Mg", 0.3929, 0.1254, 0.8415], ["O", 0.527, 0.7914, 0.8626], ["Mg", 0.623, 0.7165, 0.7799], ["Mg", 0.6629, 0.5161, 0.6827], ["O", 0.5088, 0.111, 0.7092], ["Mg", 0.8487, 0.5039, 0.9422], ["O", 0.4994, 0.5035, 0.6587], ["Mg", 0.8146, 0.6264, 0.8204], ["O", 0.8288, 0.1626, 0.9593], ["O", 0.3199, 0.5404, 0.8667], ["O", 0.2793, 0.7667, 0.8725], ["Be", 0.0201, 0.5223, 0.9], ["Be", 0.038, 0.8407, 0.8303], ["O", 0.4957, 0.0189, 0.8531], ["Be", 0.2175, 0.1807, 0.7342], ["O", 0.9971, 0.0022, 0.6556], ["Be", 0.8537, 0.9163, 0.6713], ["Be", 0.7538, 0.0932, 0.7786], ["O", 0.1747, 0.3332, 0.9578], ["O", 0.7404, 0.2231, 0.8614]]}, "structure_after_r2scan": {"lattice_angstrom": [[9.567, 5.524, 0.0], [-9.567, 5.524, 0.0], [0.0, 0.0, 45.452]], "sites_fractional": [["Ga", 0.0009, 0.5019, 0.6166], ["Ga", 0.167, 0.8336, 0.6194], ["Ga", 0.0014, 0.0018, 0.6153], ["Ga", 0.1683, 0.3379, 0.6178], ["Ga", 0.3345, 0.6666, 0.616], ["Ga", 0.334, 0.1678, 0.6163], ["Ga", 0.5019, 0.5014, 0.618], ["Ga", 0.6747, 0.8349, 0.616], ["Ga", 0.5011, 0.0012, 0.6141], ["Ga", 0.672, 0.3384, 0.6185], ["Ga", 0.8363, 0.6663, 0.6182], ["Ga", 0.8359, 0.1683, 0.6169], ["N", 0.1687, 0.6695, 0.6034], ["N", 0.3312, 0.9993, 0.6028], ["N", 0.1687, 0.1715, 0.6033], ["N", 0.3356, 0.5004, 0.6029], ["N", 0.5044, 0.8328, 0.603], ["N", 0.5033, 0.335, 0.6038], ["N", 0.6698, 0.6662, 0.6035], ["N", 0.8359, 0.0035, 0.602], ["N", 0.6703, 0.1709, 0.603], ["N", 0.8343, 0.5009, 0.6025], ["N", 0.002, 0.8336, 0.6035], ["N", 0.0021, 0.3352, 0.6033], ["Ga", 0.1667, 0.6676, 0.5604], ["Ga", 0.3319, 0.9993, 0.5601], ["Ga", 0.1671, 0.1679, 0.5602], ["Ga", 0.3337, 0.4997, 0.5602], ["Ga", 0.5007, 0.8328, 0.5599], ["Ga", 0.5011, 0.3339, 0.5606], ["Ga", 0.6673, 0.6661, 0.5604], ["Ga", 0.8335, 0.0007, 0.5596], ["Ga", 0.6679, 0.1684, 0.5601], ["Ga", 0.8329, 0.4999, 0.5602], ["Ga", 0.0003, 0.8325, 0.5606], ["Ga", 0.0005, 0.3337, 0.5603], ["N", 0.0, 0.5, 0.5461], ["N", 0.1667, 0.8333, 0.5461], ["N", 0.0, 0.0, 0.5461], ["N", 0.1667, 0.3333, 0.5461], ["N", 0.3333, 0.6667, 0.5461], ["N", 0.3333, 0.1667, 0.5461], ["N", 0.5, 0.5, 0.5461], ["N", 0.6667, 0.8333, 0.5461], ["N", 0.5, 0.0, 0.5461], ["N", 0.6667, 0.3333, 0.5461], ["N", 0.8333, 0.6667, 0.5461], ["N", 0.8333, 0.1667, 0.5461], ["Ga", 0.0, 0.5, 0.503], ["Ga", 0.1667, 0.8333, 0.503], ["Ga", 0.0, 0.0, 0.503], ["Ga", 0.1667, 0.3333, 0.503], ["Ga", 0.3333, 0.6667, 0.503], ["Ga", 0.3333, 0.1667, 0.503], ["Ga", 0.5, 0.5, 0.503], ["Ga", 0.6667, 0.8333, 0.503], ["Ga", 0.5, 0.0, 0.503], ["Ga", 0.6667, 0.3333, 0.503], ["Ga", 0.8333, 0.6667, 0.503], ["Ga", 0.8333, 0.1667, 0.503], ["N", 0.1667, 0.6667, 0.4889], ["N", 0.3333, 1.0, 0.4889], ["N", 0.1667, 0.1667, 0.4889], ["N", 0.3333, 0.5, 0.4889], ["N", 0.5, 0.8333, 0.4889], ["N", 0.5, 0.3333, 0.4889], ["N", 0.6667, 0.6667, 0.4889], ["N", 0.8333, 1.0, 0.4889], ["N", 0.6667, 0.1667, 0.4889], ["N", 0.8333, 0.5, 0.4889], ["N", 0.0, 0.8333, 0.4889], ["N", 1.0, 0.3333, 0.4889], ["Ga", 0.1667, 0.6667, 0.4459], ["Ga", 0.3333, 1.0, 0.4459], ["Ga", 0.1667, 0.1667, 0.4459], ["Ga", 0.3333, 0.5, 0.4459], ["Ga", 0.5, 0.8333, 0.4459], ["Ga", 0.5, 0.3333, 0.4459], ["Ga", 0.6667, 0.6667, 0.4459], ["Ga", 0.8333, 1.0, 0.4459], ["Ga", 0.6667, 0.1667, 0.4459], ["Ga", 0.8333, 0.5, 0.4459], ["Ga", 0.0, 0.8333, 0.4459], ["Ga", 1.0, 0.3333, 0.4459], ["N", 0.0, 0.5, 0.4318], ["N", 0.1667, 0.8333, 0.4318], ["N", 0.0, 0.0, 0.4318], ["N", 0.1667, 0.3333, 0.4318], ["N", 0.3333, 0.6667, 0.4318], ["N", 0.3333, 0.1667, 0.4318], ["N", 0.5, 0.5, 0.4318], ["N", 0.6667, 0.8333, 0.4318], ["N", 0.5, 0.0, 0.4318], ["N", 0.6667, 0.3333, 0.4318], ["N", 0.8333, 0.6667, 0.4318], ["N", 0.8333, 0.1667, 0.4318], ["Ga", 0.0, 0.5, 0.3887], ["Ga", 0.1667, 0.8333, 0.3887], ["Ga", 0.0, 0.0, 0.3887], ["Ga", 0.1667, 0.3333, 0.3887], ["Ga", 0.3333, 0.6667, 0.3887], ["Ga", 0.3333, 0.1667, 0.3887], ["Ga", 0.5, 0.5, 0.3887], ["Ga", 0.6667, 0.8333, 0.3887], ["Ga", 0.5, 0.0, 0.3887], ["Ga", 0.6667, 0.3333, 0.3887], ["Ga", 0.8333, 0.6667, 0.3887], ["Ga", 0.8333, 0.1667, 0.3887], ["N", 0.1667, 0.6667, 0.3747], ["N", 0.3333, 1.0, 0.3747], ["N", 0.1667, 0.1667, 0.3747], ["N", 0.3333, 0.5, 0.3747], ["N", 0.5, 0.8333, 0.3747], ["N", 0.5, 0.3333, 0.3747], ["N", 0.6667, 0.6667, 0.3747], ["N", 0.8333, 1.0, 0.3747], ["N", 0.6667, 0.1667, 0.3747], ["N", 0.8333, 0.5, 0.3747], ["N", 0.0, 0.8333, 0.3747], ["N", 1.0, 0.3333, 0.3747], ["H", 0.3333, 1.0, 0.3522], ["H", 0.1667, 0.1667, 0.3522], ["H", 0.3333, 0.5, 0.3522], ["H", 0.5, 0.8333, 0.3522], ["H", 0.6667, 0.6667, 0.3522], ["H", 0.6667, 0.1667, 0.3522], ["H", 0.8333, 0.5, 0.3522], ["H", 0.0, 0.8333, 0.3522], ["H", 1.0, 0.3333, 0.3522], ["Ga", 0.001, 0.5003, 0.0021], ["Ga", 0.1644, 0.8325, 0.0001], ["Ga", 0.999, 0.9977, 0.0004], ["Ga", 0.1653, 0.3328, 0.9991], ["Ga", 0.3288, 0.6648, 0.0005], ["Ga", 0.3323, 0.166, 0.0012], ["Ga", 0.4969, 0.4979, 0.9985], ["Ga", 0.6649, 0.832, 0.0003], ["Ga", 0.4959, 0.9977, 0.0016], ["Ga", 0.6642, 0.332, 0.0001], ["Ga", 0.8311, 0.6653, 0.9995], ["Ga", 0.8308, 0.1655, 0.0001], ["N", 0.1662, 0.6687, 0.015], ["N", 0.3306, 0.9988, 0.0152], ["N", 0.1656, 0.1667, 0.014], ["N", 0.3315, 0.4993, 0.0137], ["N", 0.4969, 0.8311, 0.0141], ["N", 0.4983, 0.3334, 0.0141], ["N", 0.6639, 0.664, 0.0136], ["N", 0.8323, 0.999, 0.0142], ["N", 0.6636, 0.1647, 0.0143], ["N", 0.8319, 0.4988, 0.0141], ["N", 0.9978, 0.8307, 0.0142], ["N", 0.999, 0.3314, 0.0143], ["Ga", 0.167, 0.6676, 0.0575], ["Ga", 0.3328, 0.9998, 0.0576], ["Ga", 0.1665, 0.1669, 0.0569], ["Ga", 0.3333, 0.4997, 0.0567], ["Ga", 0.4996, 0.8329, 0.0571], ["Ga", 0.5, 0.3338, 0.0569], ["Ga", 0.6663, 0.666, 0.0566], ["Ga", 0.8333, 1.0, 0.057], ["Ga", 0.6665, 0.1667, 0.0571], ["Ga", 0.8329, 0.5001, 0.057], ["Ga", 0.9997, 0.8328, 0.057], ["Ga", 0.0001, 0.3327, 0.0571], ["N", 0.0, 0.5, 0.0712], ["N", 0.1667, 0.8333, 0.0712], ["N", 0.0, 0.0, 0.0712], ["N", 0.1667, 0.3333, 0.0712], ["N", 0.3333, 0.6667, 0.0712], ["N", 0.3333, 0.1667, 0.0712], ["N", 0.5, 0.5, 0.0712], ["N", 0.6667, 0.8333, 0.0712], ["N", 0.5, 0.0, 0.0712], ["N", 0.6667, 0.3333, 0.0712], ["N", 0.8333, 0.6667, 0.0712], ["N", 0.8333, 0.1667, 0.0712], ["Ga", 0.0, 0.5, 0.1143], ["Ga", 0.1667, 0.8333, 0.1143], ["Ga", 0.0, 0.0, 0.1143], ["Ga", 0.1667, 0.3333, 0.1143], ["Ga", 0.3333, 0.6667, 0.1143], ["Ga", 0.3333, 0.1667, 0.1143], ["Ga", 0.5, 0.5, 0.1143], ["Ga", 0.6667, 0.8333, 0.1143], ["Ga", 0.5, 0.0, 0.1143], ["Ga", 0.6667, 0.3333, 0.1143], ["Ga", 0.8333, 0.6667, 0.1143], ["Ga", 0.8333, 0.1667, 0.1143], ["N", 0.1667, 0.6667, 0.1284], ["N", 0.3333, 1.0, 0.1284], ["N", 0.1667, 0.1667, 0.1284], ["N", 0.3333, 0.5, 0.1284], ["N", 0.5, 0.8333, 0.1284], ["N", 0.5, 0.3333, 0.1284], ["N", 0.6667, 0.6667, 0.1284], ["N", 0.8333, 1.0, 0.1284], ["N", 0.6667, 0.1667, 0.1284], ["N", 0.8333, 0.5, 0.1284], ["N", 0.0, 0.8333, 0.1284], ["N", 1.0, 0.3333, 0.1284], ["Ga", 0.1667, 0.6667, 0.1714], ["Ga", 0.3333, 1.0, 0.1714], ["Ga", 0.1667, 0.1667, 0.1714], ["Ga", 0.3333, 0.5, 0.1714], ["Ga", 0.5, 0.8333, 0.1714], ["Ga", 0.5, 0.3333, 0.1714], ["Ga", 0.6667, 0.6667, 0.1714], ["Ga", 0.8333, 1.0, 0.1714], ["Ga", 0.6667, 0.1667, 0.1714], ["Ga", 0.8333, 0.5, 0.1714], ["Ga", 0.0, 0.8333, 0.1714], ["Ga", 1.0, 0.3333, 0.1714], ["N", 0.0, 0.5, 0.1855], ["N", 0.1667, 0.8333, 0.1855], ["N", 0.0, 0.0, 0.1855], ["N", 0.1667, 0.3333, 0.1855], ["N", 0.3333, 0.6667, 0.1855], ["N", 0.3333, 0.1667, 0.1855], ["N", 0.5, 0.5, 0.1855], ["N", 0.6667, 0.8333, 0.1855], ["N", 0.5, 0.0, 0.1855], ["N", 0.6667, 0.3333, 0.1855], ["N", 0.8333, 0.6667, 0.1855], ["N", 0.8333, 0.1667, 0.1855], ["Ga", 0.0, 0.5, 0.2286], ["Ga", 0.1667, 0.8333, 0.2286], ["Ga", 0.0, 0.0, 0.2286], ["Ga", 0.1667, 0.3333, 0.2286], ["Ga", 0.3333, 0.6667, 0.2286], ["Ga", 0.3333, 0.1667, 0.2286], ["Ga", 0.5, 0.5, 0.2286], ["Ga", 0.6667, 0.8333, 0.2286], ["Ga", 0.5, 0.0, 0.2286], ["Ga", 0.6667, 0.3333, 0.2286], ["Ga", 0.8333, 0.6667, 0.2286], ["Ga", 0.8333, 0.1667, 0.2286], ["N", 0.1667, 0.6667, 0.2426], ["N", 0.3333, 1.0, 0.2426], ["N", 0.1667, 0.1667, 0.2426], ["N", 0.3333, 0.5, 0.2426], ["N", 0.5, 0.8333, 0.2426], ["N", 0.5, 0.3333, 0.2426], ["N", 0.6667, 0.6667, 0.2426], ["N", 0.8333, 1.0, 0.2426], ["N", 0.6667, 0.1667, 0.2426], ["N", 0.8333, 0.5, 0.2426], ["N", 0.0, 0.8333, 0.2426], ["N", 1.0, 0.3333, 0.2426], ["H", 0.3333, 1.0, 0.2651], ["H", 0.1667, 0.1667, 0.2651], ["H", 0.3333, 0.5, 0.2651], ["H", 0.5, 0.8333, 0.2651], ["H", 0.6667, 0.6667, 0.2651], ["H", 0.6667, 0.1667, 0.2651], ["H", 0.8333, 0.5, 0.2651], ["H", 0.0, 0.8333, 0.2651], ["H", 1.0, 0.3333, 0.2651], ["Mg", 0.3333, 0.4997, 0.9365], ["Be", 0.9554, 0.5465, 0.8498], ["O", 0.538, 0.8571, 0.7003], ["O", 0.7288, 0.5183, 0.723], ["O", 0.834, 0.6632, 0.9587], ["O", 0.2797, 0.3144, 0.7559], ["O", 0.6321, 0.645, 0.8206], ["Mg", 0.6597, 0.8546, 0.8909], ["Be", 0.583, 0.4124, 0.7396], ["O", 0.3121, 0.5302, 0.7043], ["Mg", 0.6466, 0.0179, 0.838], ["Be", 0.3959, 0.8321, 0.8539], ["O", 0.1766, 0.3593, 0.6594], ["O", 0.32, 0.2807, 0.9093], ["Be", 0.955, 0.614, 0.6703], ["O", 0.4346, 0.7025, 0.7625], ["Mg", 0.656, 0.6599, 0.9378], ["Be", 0.3004, 0.1999, 0.7724], ["O", 0.4877, 0.6841, 0.9128], ["O", 0.9065, 0.278, 0.7138], ["O", 0.8881, 0.4609, 0.7549], ["O", 0.986, 0.5026, 0.6567], ["Be", 0.2243, 0.1479, 0.8901], ["O", 0.8781, 0.9825, 0.7035], ["Mg", 0.351, 0.8371, 0.6763], ["O", 0.318, 0.1168, 0.7462], ["Be", 0.8746, 0.5426, 0.7273], ["Be", 0.6939, 0.6349, 0.7382], ["O", 0.3395, 0.1612, 0.8016], ["Mg", 0.7019, 0.8621, 0.7255], ["O", 0.1182, 0.7302, 0.7701], ["O", 0.3119, 0.6584, 0.9593], ["O", 0.539, 0.1859, 0.908], ["Be", 0.915, 0.8845, 0.7728], ["Be", 0.1933, 0.5611, 0.8799], ["O", 0.3322, 0.1678, 0.6573], ["Mg", 0.2739, 0.6476, 0.7335], ["O", 0.4502, 0.3331, 0.7141], ["O", 0.0168, 0.5094, 0.9617], ["Mg", 0.1592, 0.8276, 0.8831], ["Mg", 0.4329, 0.6342, 0.8313], ["Be", 0.4109, 0.6797, 0.8837], ["O", 0.8944, 0.7943, 0.857], ["O", 0.704, 0.8493, 0.6569], ["O", 0.8352, 0.165, 0.6582], ["Mg", 0.1979, 0.3931, 0.7821], ["Be", 0.562, 0.0859, 0.8859], ["O", 0.8002, 0.489, 0.8579], ["Mg", 0.0064, 0.1874, 0.6845], ["O", 0.3448, 0.456, 0.8114], ["O", 0.5681, 0.5207, 0.7611], ["O", 0.6364, 0.0071, 0.9093], ["Mg", 0.5101, 0.6825, 0.6802], ["O", 0.4686, 0.9909, 0.9602], ["O", 0.7786, 0.7784, 0.7562], ["Mg", 0.9932, 0.3159, 0.9373], ["Be", 0.7338, 0.3847, 0.7708], ["O", 0.666, 0.3316, 0.9597], ["O", 0.8636, 0.3691, 0.9125], ["O", 0.9539, 0.8807, 0.8055], ["Mg", 0.8305, 0.1583, 0.8871], ["Mg", 0.4919, 0.8323, 0.9409], ["O", 0.9956, 0.662, 0.8265], ["O", 0.6512, 0.137, 0.802], ["O", 0.1459, 0.5164, 0.9152], ["Be", 0.4079, 0.8016, 0.7843], ["O", 0.2586, 0.7989, 0.7147], ["O", 0.9395, 0.2295, 0.7639], ["O", 0.706, 0.4309, 0.7999], ["O", 0.1734, 0.9148, 0.8388], ["Mg", 0.8351, 0.9959, 0.942], ["Mg", 0.4851, 0.1226, 0.7827], ["O", 0.3323, 0.1446, 0.9601], ["Mg", 0.1839, 0.7739, 0.811], ["O", 0.4049, 0.9295, 0.7693], ["O", 0.1713, 0.8374, 0.6609], ["Mg", 0.1616, 0.1602, 0.9402], ["Be", 0.3273, 0.999, 0.9564], ["Be", 0.1606, 0.5891, 0.9457], ["O", 0.4904, 0.4902, 0.9578], ["Mg", 0.5031, 0.9556, 0.7312], ["O", 0.0437, 0.497, 0.8657], ["Mg", 0.7821, 0.8561, 0.8304], ["O", 0.6411, 0.4938, 0.9061], ["O", 0.087, 0.9018, 0.7147], ["Be", 0.249, 0.5132, 0.6733], ["Mg", 0.8186, 0.652, 0.8882], ["Mg", 0.1308, 0.0639, 0.819], ["O", 0.0, 0.9945, 0.9599], ["O", 0.615, 0.6579, 0.7114], ["O", 0.6765, 0.9123, 0.8015], ["Mg", 0.6476, 0.1537, 0.9404], ["Mg", 0.5013, 0.1677, 0.6715], ["Be", 0.1104, 0.7785, 0.704], ["Mg", 0.4228, 0.5071, 0.7351], ["O", 0.6577, 0.8334, 0.96], ["O", 0.6739, 0.3378, 0.6603], ["Mg", 0.2126, 0.3378, 0.8419], ["Mg", 0.226, 0.9052, 0.7473], ["O", 0.1832, 0.8615, 0.9594], ["O", 0.8052, 0.8202, 0.9114], ["Mg", 0.1599, 0.0087, 0.6767], ["Be", 0.9768, 0.3667, 0.7456], ["Mg", 0.3335, 0.3303, 0.6778], ["Be", 0.8356, 0.1573, 0.7383], ["O", 0.124, 0.4947, 0.7571], ["Mg", 0.6605, 0.9962, 0.672], ["O", 0.5134, 0.3189, 0.8474], ["Be", 0.0451, 0.5767, 0.7654], ["O", 0.1351, 0.9927, 0.9029], ["O", 0.6971, 0.0279, 0.7476], ["O", 0.3331, 0.6599, 0.657], ["O", 0.8435, 0.6504, 0.6586], ["O", 0.9916, 0.6608, 0.9059], ["O", 0.5907, 0.2844, 0.7539], ["O", 0.354, 0.7629, 0.8171], ["O", 0.0904, 0.2104, 0.8053], ["O", 0.0089, 0.0286, 0.7576], ["O", 0.2084, 0.1691, 0.8573], ["O", 0.803, 0.9948, 0.861], ["Be", 0.0069, 0.1478, 0.7765], ["Mg", 0.4934, 0.3118, 0.9368], ["Mg", 0.8443, 0.3326, 0.6768], ["Mg", 0.9507, 0.9719, 0.885], ["O", 0.9717, 0.1434, 0.9113], ["O", 0.9853, 0.6235, 0.7042], ["Mg", 0.6837, 0.3022, 0.8319], ["Mg", 0.6978, 0.3494, 0.889], ["O", 0.1599, 0.1651, 0.7048], ["Mg", 0.4679, 0.405, 0.8807], ["O", 0.5012, 0.0018, 0.6543], ["Mg", 0.5131, 0.4281, 0.8077], ["Be", 0.0264, 0.0071, 0.7228], ["Mg", 0.0051, 0.8316, 0.9389], ["Be", 0.4688, 0.1955, 0.729], ["Mg", 0.3655, 0.114, 0.8452], ["O", 0.5191, 0.7909, 0.8596], ["Mg", 0.609, 0.7141, 0.7817], ["Mg", 0.6668, 0.5328, 0.6818], ["O", 0.4959, 0.101, 0.7095], ["Mg", 0.8431, 0.497, 0.9434], ["O", 0.4981, 0.505, 0.6588], ["Mg", 0.7891, 0.6001, 0.824], ["O", 0.8223, 0.1612, 0.9597], ["O", 0.3155, 0.52, 0.8687], ["O", 0.2841, 0.7336, 0.8788], ["Be", 0.9981, 0.5075, 0.8997], ["Be", 0.0062, 0.814, 0.8332], ["O", 0.4519, 0.9948, 0.8587], ["Be", 0.279, 0.2249, 0.7285], ["O", 0.9982, 0.0054, 0.6557], ["Be", 0.856, 0.9212, 0.6716], ["Be", 0.6853, 0.0353, 0.7832], ["O", 0.1665, 0.3315, 0.9582], ["O", 0.7022, 0.1924, 0.8641]]}, "definitions": "The barrier for holes is the channel's valence edge less the insulator's, and that for electrons is the insulator's conduction edge less the channel's. By our own rule, the glass's valence edge passes over one filled level for every 20 anions, which in oxides usually puts it 0.2 to 0.7 eV under the highest, and with nitrogen can put it further. Its conduction edge passes over up to as many empty levels that are spread over fewer than ten atoms.", "run_times": ["r²SCAN and HSE06 on the channel's crystal (4 atoms): 11 s on 16 vCPUs (Intel Xeon).", "melt, quench and vibrations of the glass with PET-MAD, 6 runs (140 atoms): 1,570 to 3,437 s each on 4 vCPUs (AMD EPYC, Intel Xeon).", "r²SCAN relaxation of the glass in the DFT code, 6 runs (140 atoms): 161 to 598 s each on 16 vCPUs (Intel Xeon).", "levels of the glass in the DFT code, once with HSE06 and twice with dielectric-dependent PBE0, 6 runs (140 atoms): 346 to 838 s each on 16 vCPUs (Intel Xeon).", "melt and quench of the insulator on the channel with PET-MAD, 10 runs (323 atoms): 619 to 3,010 s each on 16 vCPUs (AMD EPYC, Intel Xeon).", "r²SCAN relaxation of the stack in the DFT code, 10 runs (413 atoms): 394 to 1,127 s each on 16 vCPUs (Intel Xeon)."]}